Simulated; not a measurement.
{"series": "A surface atom takes its neighbour's end group and leaves with two (the atom's end groups: H; the atom's bonds to the solid: 3; the group that moves: H)", "what_changes": "the surface and its site", "about": "These values are gathered from the members' own records, and the series may have further members that aren't given here. A pair of members is compared in the methods that have both. The methods disagree on it if two put it in opposite orders, each by more than any stated margin, and it's otherwise too close to tell if one is within that margin. Signs are counted likewise. A percentage is null where the mean size is within the margin. Agreement between methods doesn't show that they're right.", "quantities": [{"quantity": "the largest rise on the whole way from the reactants to the products, any desorption included, in eV", "methods_and_checks": ["Plane-wave PAW DFT on slabs in VASP 6.6.1, with no zero-point terms. A learned potential proposed the structures, r²SCAN+rVV10 converged them, and any other method is a single point on those. Against seven measured activation energies of eliminations from silanes, halodisilanes and germanes in the gas, r²SCAN+rVV10 with zero-point terms was off by 0.18 eV on average (8%), and missed our mark on the changes between like reactions (0.28 eV off, or about 100% of their mean size). On those molecules ωB97M-V (7%) and CCSD(T) (5%) met our marks. Taking SiF₂, SiCl₂, GeCl₂ or GeBr₂ out of a whole dimer on a perfect (100) terrace needed about twice the energy that their measured desorption temperatures imply (2.1 eV or 93% more, for an assumed prefactor of 10¹⁴ per second), which missed our mark, so a real face probably loses them by another route. These checks, and any counts of repeated searches, are from calculations in our DFT code, another code. The quickest 26 of 28 steps that were searched afresh in both codes had the same sort of outcome, though in one a search found only a part of the path. Their r²SCAN+rVV10 barriers and other energies differed by a mean 0.018 eV (under 2%), and by at most 0.05 eV but for two reaction energies (0.13 and 0.28 eV), whose searches probably found different products. The other 2 weren't compared. RPBE has no dispersion term, so can put a state that dispersion binds, as it does a large adsorbed molecule, far too high. The methods' agreement is therefore also counted without it."], "members": [{"member": "Ge(110), with one H on each top Ge atom; site 1; (*Ge)(*GeH)₂GeH", "note": "Its own record lists a doubt.", "r²SCAN+rVV10": 4.84, "HSE06-D3(BJ)": 5.03, "rev-vdW-DF2": 3.9, "RPBE": 3.23}, {"member": "Si(100)-(2×1), with one H on each dimer atom; site 1; (*Si)₂(*SiH)SiH", "note": "Its own record lists a doubt.", "r²SCAN+rVV10": 6.85, "HSE06-D3(BJ)": 6.88, "rev-vdW-DF2": 6.13, "RPBE": 5.69}, {"member": "Si(110), with one H on each top Si atom; site 1; (*Si)(*SiH)₂SiH", "note": "Its own record lists a doubt.", "r²SCAN+rVV10": 5.84, "HSE06-D3(BJ)": 5.98, "rev-vdW-DF2": 5.21, "RPBE": 4.64}, {"member": "Si₀.₅Ge₀.₅(100)-(2×1), with one H on each dimer atom; site 1; (*Ge)₂(*SiH)GeH", "note": "No path was found."}, {"member": "Si₀.₅Ge₀.₅(100)-(2×1), with one H on each dimer atom; site 2; (*Ge)(*GeH)(*Si)SiH", "note": "Other bonds changed too, so its value isn't this step's."}, {"member": "Si₀.₅Ge₀.₅(100)-(2×1), with one H on each dimer atom; site 3; (*Si)₂(*SiH)GeH", "note": "Other bonds changed too, so its value isn't this step's."}, {"member": "Si₀.₅Ge₀.₅(100)-(2×1), with one H on each dimer atom; site 4; (*Ge)₂(*GeH)SiH", "note": "Its own record lists a doubt.", "r²SCAN+rVV10": 5.71, "HSE06-D3(BJ)": 5.77, "rev-vdW-DF2": 4.87, "RPBE": 4.31}, {"member": "Si₀.₅Ge₀.₅(100)-(2×1), with one H on each dimer atom; site 6; (*GeH)(*Si)₂SiH", "note": "Other bonds changed too, so its value isn't this step's."}], "agreement": {"margin": 0.03, "all methods but RPBE": {"on_each_member's_sign": {"agree": 4, "disagree": 0}, "on_each_pair's_order": {"agree": 6, "disagree": 0}}, "all methods": {"on_each_member's_sign": {"agree": 4, "disagree": 0}, "on_each_pair's_order": {"agree": 6, "disagree": 0}}, "HSE06-D3(BJ) against r²SCAN+rVV10": {"on_each_member's_sign": {"agree": 4, "disagree": 0}, "on_each_pair's_order": {"agree": 6, "disagree": 0}, "mean_difference": 0.105, "mean_absolute_difference_as_percent_of_the_mean_size": 1.8, "mean_absolute_difference_in_changes_between_members_as_percent_of_their_mean_size": 9.1}, "rev-vdW-DF2 against r²SCAN+rVV10": {"on_each_member's_sign": {"agree": 4, "disagree": 0}, "on_each_pair's_order": {"agree": 6, "disagree": 0}, "mean_difference": -0.782, "mean_absolute_difference_as_percent_of_the_mean_size": 13.5, "mean_absolute_difference_in_changes_between_members_as_percent_of_their_mean_size": 17.0}, "RPBE against r²SCAN+rVV10": {"on_each_member's_sign": {"agree": 4, "disagree": 0}, "on_each_pair's_order": {"agree": 6, "disagree": 0}, "mean_difference": -1.34, "mean_absolute_difference_as_percent_of_the_mean_size": 23.1, "mean_absolute_difference_in_changes_between_members_as_percent_of_their_mean_size": 25.2}}}, {"quantity": "the reaction energy, in eV", "methods_and_checks": ["Plane-wave PAW DFT on slabs in VASP 6.6.1, with no zero-point terms. A learned potential proposed the structures, r²SCAN+rVV10 converged them, and any other method is a single point on those. Against seven measured activation energies of eliminations from silanes, halodisilanes and germanes in the gas, r²SCAN+rVV10 with zero-point terms was off by 0.18 eV on average (8%), and missed our mark on the changes between like reactions (0.28 eV off, or about 100% of their mean size). On those molecules ωB97M-V (7%) and CCSD(T) (5%) met our marks. Taking SiF₂, SiCl₂, GeCl₂ or GeBr₂ out of a whole dimer on a perfect (100) terrace needed about twice the energy that their measured desorption temperatures imply (2.1 eV or 93% more, for an assumed prefactor of 10¹⁴ per second), which missed our mark, so a real face probably loses them by another route. These checks, and any counts of repeated searches, are from calculations in our DFT code, another code. The quickest 26 of 28 steps that were searched afresh in both codes had the same sort of outcome, though in one a search found only a part of the path. Their r²SCAN+rVV10 barriers and other energies differed by a mean 0.018 eV (under 2%), and by at most 0.05 eV but for two reaction energies (0.13 and 0.28 eV), whose searches probably found different products. The other 2 weren't compared. RPBE has no dispersion term, so can put a state that dispersion binds, as it does a large adsorbed molecule, far too high. The methods' agreement is therefore also counted without it."], "members": [{"member": "Ge(110), with one H on each top Ge atom; site 1; (*Ge)(*GeH)₂GeH", "note": "Its own record lists a doubt.", "r²SCAN+rVV10": 4.84, "HSE06-D3(BJ)": 5.03, "rev-vdW-DF2": 3.9, "RPBE": 3.23}, {"member": "Si(100)-(2×1), with one H on each dimer atom; site 1; (*Si)₂(*SiH)SiH", "note": "Its own record lists a doubt.", "r²SCAN+rVV10": 6.85, "HSE06-D3(BJ)": 6.88, "rev-vdW-DF2": 6.13, "RPBE": 5.69}, {"member": "Si(110), with one H on each top Si atom; site 1; (*Si)(*SiH)₂SiH", "note": "Its own record lists a doubt.", "r²SCAN+rVV10": 5.84, "HSE06-D3(BJ)": 5.98, "rev-vdW-DF2": 5.21, "RPBE": 4.64}, {"member": "Si₀.₅Ge₀.₅(100)-(2×1), with one H on each dimer atom; site 1; (*Ge)₂(*SiH)GeH", "note": "Its own record lists a doubt.", "r²SCAN+rVV10": 6.03, "HSE06-D3(BJ)": 6.11, "rev-vdW-DF2": 5.18, "RPBE": 4.62}, {"member": "Si₀.₅Ge₀.₅(100)-(2×1), with one H on each dimer atom; site 2; (*Ge)(*GeH)(*Si)SiH", "note": "Its own record lists a doubt. It's to the lowest product found.", "r²SCAN+rVV10": 5.94, "HSE06-D3(BJ)": 5.99, "rev-vdW-DF2": 5.11, "RPBE": 4.61}, {"member": "Si₀.₅Ge₀.₅(100)-(2×1), with one H on each dimer atom; site 3; (*Si)₂(*SiH)GeH", "note": "Its own record lists a doubt. It's to the lowest product found.", "r²SCAN+rVV10": 6.4, "HSE06-D3(BJ)": 6.45, "rev-vdW-DF2": 5.54, "RPBE": 5.05}, {"member": "Si₀.₅Ge₀.₅(100)-(2×1), with one H on each dimer atom; site 4; (*Ge)₂(*GeH)SiH", "note": "Its own record lists a doubt.", "r²SCAN+rVV10": 5.71, "HSE06-D3(BJ)": 5.77, "rev-vdW-DF2": 4.87, "RPBE": 4.31}, {"member": "Si₀.₅Ge₀.₅(100)-(2×1), with one H on each dimer atom; site 6; (*GeH)(*Si)₂SiH", "note": "Its own record lists a doubt. It's to the lowest product found.", "r²SCAN+rVV10": 6.12, "HSE06-D3(BJ)": 6.14, "rev-vdW-DF2": 5.29, "RPBE": 4.8}], "agreement": {"margin": 0.03, "all methods but RPBE": {"on_each_member's_sign": {"agree": 8, "disagree": 0}, "on_each_pair's_order": {"agree": 25, "disagree": 1, "too_close_to_tell": 2}}, "all methods": {"on_each_member's_sign": {"agree": 8, "disagree": 0}, "on_each_pair's_order": {"agree": 24, "disagree": 1, "too_close_to_tell": 3}}, "HSE06-D3(BJ) against r²SCAN+rVV10": {"on_each_member's_sign": {"agree": 8, "disagree": 0}, "on_each_pair's_order": {"agree": 26, "disagree": 0, "too_close_to_tell": 2}, "mean_difference": 0.0775, "mean_absolute_difference_as_percent_of_the_mean_size": 1.3, "mean_absolute_difference_in_changes_between_members_as_percent_of_their_mean_size": 10.0}, "rev-vdW-DF2 against r²SCAN+rVV10": {"on_each_member's_sign": {"agree": 8, "disagree": 0}, "on_each_pair's_order": {"agree": 26, "disagree": 1, "too_close_to_tell": 1}, "mean_difference": -0.812, "mean_absolute_difference_as_percent_of_the_mean_size": 13.6, "mean_absolute_difference_in_changes_between_members_as_percent_of_their_mean_size": 15.9}, "RPBE against r²SCAN+rVV10": {"on_each_member's_sign": {"agree": 8, "disagree": 0}, "on_each_pair's_order": {"agree": 25, "disagree": 0, "too_close_to_tell": 3}, "mean_difference": -1.35, "mean_absolute_difference_as_percent_of_the_mean_size": 22.6, "mean_absolute_difference_in_changes_between_members_as_percent_of_their_mean_size": 24.2}}}]}